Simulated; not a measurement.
{"series": "Ions by the loss of F from SF4X, in the gas", "what_changes": "the ligand X", "about": "These values are gathered from the members' own records, and the series may have further members that aren't given here. A pair of members is compared in the methods that have both. The methods disagree on it if two put it in opposite orders, each by more than any stated margin, and it's otherwise too close to tell if one is within that margin. Signs are counted likewise. A percentage is null where the mean size is within the margin. Agreement between methods doesn't show that they're right.", "quantities": [{"quantity": "the threshold at 0 K of dissociative attachment, with the electron on what is lost, in eV"}, {"quantity": "the threshold at 0 K of dissociative ionisation, in eV", "methods_and_checks": ["A threshold is the least energy that an electron has to bring for the parts at rest, with no barrier or resonance calculated, and a negative one means that the step gives out energy. Single points in PySCF, in a triple-zeta basis with diffuse functions (quadruple zeta for CCSD(T)), on ωB97X-D3(BJ) structures, with a shared spin–orbit shift and, unless the value is vertical, zero-point energy. A member may never have been made. Each ion has the lowest form that any start reached. Other isomers weren't searched for, and may lie lower. The check that follows covers only the members that are marked as within it. On 16 measured thresholds of dissociative ionisation (of halomethanes, three hydrides and three carbonyls), ωB97M-V is off by a mean of 0.25 eV (2.1%), which passes the limit of 3% that was set beforehand, as do its trends."], "members": [{"member": "e⁻ + SF5 → SF4⁺ + F + 2 e⁻ (X = F)", "ωB97M-V": 13.33, "PBE0-D3(BJ)": 13.32, "r²SCAN-D4": 13.45, "B2GP-PLYP-D3(BJ)": 13.33, "CCSD(T)": 13.39}, {"member": "e⁻ + SF4Cl → SF3Cl⁺ (as loosely held pieces) + F + 2 e⁻ (X = Cl)", "note": "SF3Cl⁺ has 1 stretched or broken S–Cl bond (2.97 Å). Without the long bond, its pieces are SF3 (Hirshfeld charge +0.87) and Cl (Hirshfeld charge +0.13). So this value isn't comparable with an intact ion's.", "ωB97M-V": 12.19, "PBE0-D3(BJ)": 12.4, "r²SCAN-D4": 12.68, "B2GP-PLYP-D3(BJ)": 12.11, "CCSD(T)": 12.13}, {"member": "e⁻ + SF4Br → SF3Br⁺ + F + 2 e⁻ (X = Br)", "note": "One start of SF4Br rearranged or fell apart, and ended 0.6 eV lower in the search's def2-SVP. The values are for the intact form.", "PBE0-D3(BJ)": 11.34, "r²SCAN-D4": 11.66, "B2GP-PLYP-D3(BJ)": 11.09, "CCSD(T)": 11.07}]}, {"quantity": "the threshold at 0 K of dissociative attachment, with the electron on what remains, in eV"}]}